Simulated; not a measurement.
{"formula": "La6CoRh2Pt", "space_group": "R3", "property": "Bader charges", "method": {"name": "r²SCAN, with Bader's analysis of the density", "program": "our DFT code", "known_error": "In our tests on over 100 crystals, our DFT code's and VASP's mean charges of an element differed by 0.01 e in the median, and by about 0.3 e at most, in perchlorates, where our DFT code's match a calculation with all the electrons."}, "notes": ["Sites are numbered by element in the order of the structure's list, and are given only where an element's atoms differ by 0.05 e or more.", "A Bader charge is not an oxidation state: in a salt it's usually smaller, and in an alloy it also counts how the atoms share the space.", "Our own script averages the atoms' charges, and gives any maximum of the density on a bond between two like atoms of a non-metal or metalloid to those atoms.", "Electrons between the atoms, as in an electride, count as an atom's unless the density has a maximum there.", "The values leave out spin–orbit coupling.", "The remaining notes are on the crystal's structure and ground state.", "r²SCAN puts the magnetic metals Cr, Fe and Co too low in energy beside many of their compounds, so one that has been made can seem unstable, most of all where that element is among its competing phases."], "structure": {"cell": {"a": 7.163, "c": 19.775}, "sites": [["La", "9b", 0.0036, 0.6621, 0], ["La", "9b", 0.0158, 0.3419, 0.1626], ["Co", "3a", 0, 0, 0.4088], ["Rh", "3a", 0, 0, 0.2503], ["Rh", "3a", 0, 0, 0.7545], ["Pt", "3a", 0, 0, 0.9119]], "relaxed_in": "r²SCAN", "starting_structure": "a calculated one from the Alexandria database"}, "values": {"mean_charges_e": {"La": 1.11, "Co": -1.51, "Rh": -1.7, "Pt": -1.75}, "charges_of_unlike_sites_e": {"Rh1": -1.73, "Rh2": -1.67}, "mean_basin_volumes_Å3": {"La": 28.5, "Co": 25.9, "Rh": 31.3, "Pt": 33.5}}, "ground_state": {"method": "r²SCAN", "program": "our DFT code", "energy_above_hull_meV_per_atom": 81, "magnetic_order": "none"}, "run_times": {"this_property": ["Our DFT code, r²SCAN single point with Bader charges (10 atoms, 7×7×7 k-mesh): 24 s on 16 vCPUs (AMD EPYC)."]}}